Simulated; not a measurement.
{"formula": "La2Mo2C3", "space_group": "C2/m", "property": "plasma frequency and Fermi velocity", "method": {"name": "r²SCAN", "program": "The DFT code and BoltzTraP2 26.3.1", "known_error": "In our tests on 28 metals, its plasma frequencies missed the measured ones by 13% in the median and were mostly too high, most of all in the magnets Fe and FeSn, at 1.7 and 2.6 times the measured."}, "notes": ["BoltzTraP2 interpolated the bands from 1352 irreducible k-points. The sums over the Fermi surface are at 300 K, without spin–orbit coupling. The plasma frequency is Drude's, unscreened. All electrons are taken to have one mean free path λ, which isn't calculated. Correlations that make electrons heavier are left out."], "values": {"plasma_frequency_eV": 2.74, "rms_fermi_velocity_1e5_m_per_s": 3.96, "resistivity_times_mean_free_path_1e-16_ohm_m2": 27.6, "lowest_plasma_frequency_eV": 2.11, "highest_plasma_frequency_eV": 3.22, "resistivity_times_mean_free_path_along_best_axis_1e-16_ohm_m2": 22.0, "resistivity_times_mean_free_path_along_worst_axis_1e-16_ohm_m2": 38.7}, "structure": {"cell": {"a": 12.46, "b": 3.478, "c": 6.006, "beta": 117.24}, "sites": [["La", "4i", 0.397, 0, 0.1951], ["Mo", "4i", 0.1625, 0, 0.3183], ["C", "2a", 0, 0, 0], ["C", "4i", 0.2527, 0, 0.7196]], "relaxed_in": "r²SCAN", "starting_structure": "a calculated one, made by putting other elements into a structure from the Materials Project or the Crystallography Open Database and relaxing it with the learned potential PET-OMat"}, "ground_state": {"method": "r²SCAN", "program": "dft", "energy_above_hull_meV_per_atom": 22, "magnetic_order": "none"}, "notes_on_the_results": {"notes": ["The plasma frequency is 3.22 eV at 21° from [101], 2.78 along b and 2.11 at 21° from [10−1], with a root mean square of 2.74. On their own k-mesh, these sums have 0.30 states per eV and atom at the Fermi level.", "The resistivity times λ is 22.0 × 10⁻¹⁶ Ω m² at 20° from [101], 26.6 along b and 38.7 at 22° from [10−1], with a harmonic mean of 27.6.", "The remaining notes are on the crystal's structure and ground state.", "The crystal lies 22 meV per atom above another structure of this formula, one built by analogy with a form of Pr₂Mo₂C₃, in space group P2_1/c."]}, "run_times": {"this_property": ["r²SCAN single point with band energies, 5 runs (7 atoms, 384 k-points): from 9 s (bands at 176 k-points) to 18 s (bands at 1,352 k-points) on 16 vCPUs (AMD EPYC), summing to 62 s.", "BoltzTraP2, band interpolation and Boltzmann transport, 3 runs (7 atoms, 5 bands): from 3 s (176 irreducible k-points) to 6 s (1,352 irreducible k-points) on 4 vCPUs (AMD EPYC), summing to 13 s.", "Together these used 17 vCPU-minutes."]}}